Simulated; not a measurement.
{"formula": "Ba2CuGe2O7", "space_group": "P-42_1m", "property": "a calculation that gave no result", "of": {"calculation": "magnetocrystalline anisotropy", "settings": {"functional": "r2SCAN", "self-consistent": false}}, "method": {"name": "magnetocrystalline anisotropy, for the crystal as relaxed in r²SCAN", "program": "dft"}, "notes": ["The remaining notes are on the crystal's structure and ground state.", "r²SCAN can choose the wrong magnetic order, or give one to a crystal that really has none."], "caution": "The crystal's structure or ground state is in some doubt; see the notes after the results.", "structure": {"cell": {"a": 8.514, "c": 5.419}, "sites": [["Ba", "4e", 0.1665, 0.6665, 0.4922], ["Cu", "2a", 0, 0, 0], ["Ge", "4e", 0.3616, 0.8616, 0.0227], ["O", "2c", 0, 0.5, 0.8496], ["O", "4e", 0.3667, 0.8667, 0.7046], ["O", "8f", 0.0817, 0.1856, 0.8355]], "relaxed_in": "r²SCAN", "starting_structure": "a calculated one from the Materials Project"}, "ground_state": {"method": "r²SCAN", "program": "dft", "energy_above_hull_meV_per_atom": 29, "magnetic_order": "antiferromagnetic"}, "notes_on_the_results": {"notes": ["The anisotropy is not settled, since the spins' response to spin–orbit coupling could not be solved in second variation. Self-consistent runs, which don't need that response, weren't made.", "The remaining notes are on the crystal's structure and ground state.", "In rougher runs, whose k-points may differ, another magnetic order has nearly the lowest one's energy, and a gap in r²SCAN that is about 0.3 eV narrower.", "Without a U, the gap in r²SCAN of a compound with moments on an open d shell can be several times too narrow."]}, "run_times": {"this_calculation": ["r²SCAN single point with force-theorem magnetic anisotropy, stopped by an error (24 atoms, 45 k-points, spin-polarised): 69 s on 16 vCPUs (AMD EPYC).", "r²SCAN single point (24 atoms, 45 k-points, spin-polarised): 23 s on 16 vCPUs (AMD EPYC).", "pymatgen, Ewald sums of magnetic dipoles: 1 s on 4 vCPUs (Intel Xeon).", "Together these used 25 vCPU-minutes."]}}